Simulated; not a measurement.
{"film": "amorphous In–Zn oxide (In:Zn = 1:3)", "defect": "one added H", "method": "Plane-wave PAW DFT in VASP 6.6.1, with the potentials In_d, Ga_d_GW, Zn, O and H, at 450 eV, in a periodic amorphous cell of about 72 metal atoms, made self-consistent at the one k-point (¼, ¼, ¼). Each run begins with a rough one in PBEsol, which in a charged cell gives a BRMIX warning, as it starts from neutral atoms. Every run is a single point at a structure that r²SCAN relaxed in our DFT code, in a cell that a learned potential had quenched. A defect's structure is a minimum from a search about one site. It needn't be the lowest there, nor its charge the stable one. The cell has one defect for about 100 O, and a uniform background cancels any charge. Its O are matched to the perfect film's by the least movement, which also names any vacant site, and a distance from the defect is from the nearest of that site and its H. r²SCAN and LAK are meta-GGAs, and HSE06 is a screened hybrid. A quadrupole coupling, as NMR sees it, is C_Q = eQV_zz/h, where V_zz is the largest principal value in size of the electric field gradient at the nucleus, with the atoms at rest and no spin. η is that tensor's asymmetry, from 0 to 1, and near 1 the sign of C_Q means little. Q is 2.85783 for ²H, −25.58 for ¹⁷O, 772 for ¹¹⁵In, 107 for ⁷¹Ga and 122 for ⁶⁷Zn, in mb (Pyykkö, Mol. Phys. 116, 1328, 2018), the last good to 8%. The cores are frozen, so their polarisation is left out. The atoms described are any H, any hydroxyl's O, the nearest metal to any H on metal and, where electrons are trapped, the nearby metal or pair of metals whose spheres gain most s electrons in r²SCAN. Beside an H, those must also match the metals that hold the electrons in our DFT code. If that leaves no O or no metal, the most changed one is added, which is that within 4 Å whose 1s level the defect moves most, up or down. In, Ga and Zn count as bonded to O within 2.65, 2.35 and 2.5 Å, and to H within 2.45, 2.2 and 2.25, and H to O within 1.3.", "film's_making": "The film is modelled by 7 cubic, periodic and stoichiometric cells of 153 atoms, with no surface and no hydrogen of their own. A learned potential cooled each from a melt, at 30 K/ps from 1,900 to 700 K, at no pressure. Most compositions were cooled more slowly, but those like this one then tend to crystallise. 3 more of this film's cells were dropped for beginning to crystallise. r²SCAN relaxed the cells to zero pressure, though a cube keeps a shear stress of about 1 GPa, and aged them: it put a vacancy (neutral, and +2) or a proton at each O, or a hydride beside each metal atom, relaxed, undid that and relaxed again, and kept any form that was over 0.04 eV lower with no O–O or metal–metal bond. A wider search can still find lower ones. A sputtered or ALD film isn't made so, and its structure may differ.", "known_errors": "Against PySCF's r²SCAN with all electrons in 11 small molecules, the gradients at In, Ga and Zn were on average 10 to 12% too small with the usual potentials, and 2 to 4% with semicore ones, which free the next s and p shells. With either they were about 4% too small at O, and 3% too large at H. In four cells of amorphous InGaZnO₄, semicore potentials raised In's by 10%, Ga's by 9% and Zn's by 4%. No value here is corrected for that. In five defects' cells with the usual potentials, a cutoff of 600 eV or four k-points moved an element's in r²SCAN by under 1% on average. No larger cell was tried, and no second code has repeated a film.", "lab_check": "Against seven measured couplings of Zn, Ga and O in crystalline oxides and hydroxides, r²SCAN's median miss was 20%, which misses our bar of 15%, LAK's 20% and HSE06's 18%. r²SCAN's were 20 to 26% too small at three Ga, 43% at the one Zn, and up to 17% too large at three O. With semicore potentials, which we tried afterwards, its median miss was 18%. We found none at In or H, or in a film.", "series": "Quadrupole couplings: added H atoms in amorphous In–Zn oxide (In:Zn = 1:3)", "cell": {"name": "cell 2, site 130", "atoms_with_no_defect": "In18 Zn54 O81", "side_Å": 12.27, "film's_density_g/cm³": 6.03}, "charge": "+1", "hydrogen_is": "a hydroxyl", "atoms_within_4_Å_of_the_defect_or_described_below,_by_their_numbers_in_this_cell,_xyz_in_Å": "H 153: 0.00 0.00 0.00; O 118: 0.63 -0.58 -0.47; O 146: -0.34 2.06 -0.22; Zn 52: 1.28 -0.96 1.56; Zn 33: 0.51 1.18 -1.89; O 139: 0.65 0.76 2.15; O 88: -2.29 0.09 1.13; In 14: -2.29 1.26 -0.60; In 13: -0.35 -2.30 -1.53; Zn 67: 1.30 2.30 1.12; O 127: -1.43 0.71 -2.47; Zn 54: -1.22 0.52 2.72; Zn 26: -1.84 -1.92 1.50; O 116: 0.18 -2.52 1.92; O 130: -1.97 -2.56 -0.32; Zn 21: 3.23 0.26 -0.95; O 76: 3.04 1.54 0.50; O 121: 2.22 0.79 -2.82; O 101: 0.17 -1.65 -3.41; O 106: 1.19 -3.52 -0.91; Zn 37: 2.07 -1.15 -3.19; O 103: 3.11 -0.95 2.29", "about_this_form": ["A wider search in r²SCAN has since found a lower form at this site and charge."], "nuclei": [{"nucleus": "²H of atom 153", "is": "a hydroxyl's H", "neighbours_(and_how_many_O_each_metal_has)": "nearest O at 0.974 and 2.10 Å; its O has Zn at 2.16 Å (4 O), In at 2.25 Å (5 O), Zn at 2.26 Å (5 O)", "C_Q_MHz": {"r²SCAN": 0.272, "LAK": 0.272, "HSE06": 0.274}, "η": {"r²SCAN": 0.06, "LAK": 0.06, "HSE06": 0.06}}, {"nucleus": "¹⁷O of atom 118", "is": "a hydroxyl's O", "neighbours_(and_how_many_O_each_metal_has)": "Zn at 2.16 Å (4 O), In at 2.25 Å (5 O), Zn at 2.26 Å (5 O); H at 0.974 Å", "from_the_defect_Å": 0.97, "in_the_perfect_film": "Zn at 2.00 Å (4 O), Zn at 2.01 Å (5 O), In at 2.17 Å (5 O), Zn at 2.20 Å (5 O)", "moved_from_there_Å": 0.38, "in_the_perfect_film_in_r²SCAN": {"C_Q_MHz": 4.43, "η": 0.13}, "C_Q_MHz": {"r²SCAN": -5.52, "LAK": -5.89, "HSE06": -5.54}, "η": {"r²SCAN": 0.26, "LAK": 0.24, "HSE06": 0.26}}, {"nucleus": "⁶⁷Zn of atom 52", "is": "the most changed metal within 4 Å", "neighbours": "O at 1.93, 1.95, 1.97 and 2.16 Å; nearest metal Zn at 2.98 Å", "from_the_defect_Å": 2.23, "in_the_perfect_film": "O at 1.93, 2.00, 2.00 and 2.06 Å; nearest metal Zn at 3.07 Å", "moved_from_there_Å": 0.29, "in_the_perfect_film_in_r²SCAN": {"C_Q_MHz": 12.7, "η": 0.73}, "C_Q_MHz": {"r²SCAN": 24.1, "LAK": 24.8, "HSE06": 24.7}, "η": {"r²SCAN": 0.54, "LAK": 0.53, "HSE06": 0.55}}], "other_atoms_within_4_Å": {"columns": "the atom (and its neighbours), its distance from the defect in Å, C_Q in MHz in the perfect film in r²SCAN, the same here in r²SCAN, LAK and HSE06, and η here in r²SCAN", "rows": ["O 146 (In2Zn2) 2.10 3.42 3.20 3.04 3.35 0.13", "Zn 33 (5 O) 2.28 20.7 17.5 17.9 17.6 0.82", "O 139 (Zn4) 2.38 2.15 2.04 1.94 2.10 0.74", "O 88 (InZn3) 2.56 -2.66 -2.84 -2.64 -3.05 0.32", "In 14 (5 O) 2.68 302 310 306 329 0.21", "In 13 (5 O) 2.78 -166 -218 -218 -231 0.61", "Zn 67 (5 O) 2.87 21.0 18.1 18.6 18.4 0.83", "O 127 (In2Zn2) 2.94 -1.90 1.66 1.51 -1.84 0.95", "Zn 54 (4 O) 3.03 22.6 22.1 22.5 22.5 0.79", "Zn 26 (5 O) 3.05 27.2 27.6 28.3 28.0 0.97", "O 116 (InZn3) 3.18 1.64 1.91 1.85 1.91 0.48", "O 130 (InZn3) 3.25 -1.63 -1.33 -1.19 -1.54 0.59", "Zn 21 (4 O, was 5 O) 3.37 28.7 -28.0 -28.4 -29.4 0.69", "O 76 (Zn4) 3.44 1.77 1.97 1.96 1.96 0.41", "O 121 (InZn4) 3.68 -1.64 -1.92 -1.87 -1.97 0.55", "O 101 (In2Zn2) 3.79 3.23 3.30 3.15 3.44 0.54", "O 106 (InZn3) 3.83 2.42 2.51 2.25 2.69 0.73", "Zn 37 (4 O) 3.97 -12.6 -14.1 -14.4 -14.7 0.45", "O 103 (Zn4) 3.97 1.49 1.68 1.54 1.76 0.48"]}, "run_times": ["r²SCAN ground state, with core levels and field gradients, in VASP, 2 runs (153 to 154 atoms): 330 to 491 s each on 16 vCPUs (AMD EPYC, Intel Xeon).", "LAK ground state, with core levels and field gradients, in VASP (154 atoms): 516 s on 16 vCPUs (AMD EPYC).", "HSE06 ground state, with core levels and field gradients, in VASP (154 atoms): 2,186 s on 16 vCPUs (AMD EPYC)."]}